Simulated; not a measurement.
{"property": "core-level binding energies and their shifts (XPS)", "surface": "Si(100)-(2×1), with one F on each dimer atom", "species": "ZrCl4 (zirconium tetrachloride), after a reaction on the surface. It is split into Cl3FZr (with F from the slab, bonded to the surface's F) and Cl (bonded to the surface's Si). Within the adsorbate 1 Zr–Cl bond opened. Within the slab 1 Si–F bond opened.", "structure_from": "r²SCAN+rVV10 in our DFT code relaxed it, after a search with a learned potential. That search was for the whole adsorbate and met this product on the way, so other products may lie lower, and the barrier to it wasn't calculated. In that functional it lies at -0.87 eV from the clean slab and the free adsorbate.", "series": ["Core levels of the products of the adsorption of compounds of Zr on Si(100)-(2×1), with one F on each dimer atom, changing the ligands", "Core levels of the products of the adsorption of the compounds MCl4 on Si(100)-(2×1), with one F on each dimer atom, changing the central atom M", "Core levels of the products of the adsorption of ZrCl4 on Si(100), changing how the surface is ended"], "slab": "The slab was cut from the bulk crystal, with 7 atomic layers and an H-capped back. The lowest 2 layers and their H are held. Here its cell has 56 Si, 16 H, 8 F, Zr and 4 Cl in all, on 1.18 nm², which makes 0.85 of the added species per nm².", "definition": "A binding energy is the energy that takes one electron out of that atom's core shell, with the other electrons relaxed and the nuclei held, as in the main line of an X-ray photoelectron spectrum (XPS). It counts from the clean face's vacuum level, with the substrate's own lines held where they are on the clean face, as spectra are aligned in practice. A measured spectrum counts from the sample's Fermi level, and so lies several eV lower, so it's the distances between the lines here, the substrate's included, that compare with one. A shift is this line less the other, so that a positive one is a higher binding energy. Its initial-state part is the change in the depth of the shell's Kohn–Sham level without a hole, and its final-state part is the rest, which is negative where the hole is better screened. Satellites, multiplets and vibrations are left out.", "method": "Plane-wave PAW DFT in VASP 6.6.1, in r²SCAN, HSE06 and PBEsol, all on that one structure, with a cutoff of 450 eV, real-space projectors, Gaussian smearing of 0.05 eV, a shifted 2×2 mesh, and the Coulomb kernel cut off across the vacuum. The PAW files are Si_GW, H, F, Zr_sv and Cl_GW. Each energy is the difference of two self-consistent total energies, with and without the hole (ΔSCF). The hole is spherical and has no spin, and the rest of the core is frozen. The runs have no spin. The electron leaves the slab. Our own classical correction turns the thin slab, with a hole in every cell, into a thick solid with one hole. It treats the hole as a charge in a layered dielectric (after Komsa and Pasquarello, Phys. Rev. Lett. 110, 095505, 2013), whose permittivity is the slab's own answer to a field in r²SCAN. With a hole the bands' fillings are held, with few or no empty bands, so VASP's warnings of too few bands and of their order are expected. The energy is minimised until a step gains under 3 meV, or for at most 16 steps (twice, if those still gain over 30), in PBEsol from the ground state's orbitals, and then in each other functional from the last one's. That aims at the state which grows out of the ground state, though where the hole pulls an empty level down, electrons can drift into it. HSE06 took one point of that mesh, plus r²SCAN's change from there to the whole mesh. Charges are Bader's, from critic2, and count the hole's own. They're only a rough guide to a shift, since a hole makes its atom's basin swell, and the border between two atoms of one element moves easily. So a species' gain of Bader electrons overstates what the hole draws from the slab, most of all where its atom is bonded to the surface. A bond here is a distance within about 0.4 Å of the sum of two covalent radii.", "scale": "The calculation gives only differences, so each functional is made to match one measured line of each element, which no shift depends on: Zr 3d5/2 at 178.8 eV from the Fermi level in zirconium (as given by the X-Ray Data Booklet), with HSE06 made to match r²SCAN on ZrCl4 gas instead; Cl 2p3/2 at 207.39 eV in HCl gas (as given by Beach, 1985); Si 2p3/2 at 107.1 eV in SiH4 gas (our estimate from the 107.3 eV that Ozaki et al., 2016 give for Si 2p, which we take for the doublet's centre); F 1s at 694.31 eV in HF gas (as given by Beach, 1985). ", "known_errors": "Our lab check was on bare and ended faces of Si, Ge, diamond and SiC, small organic molecules on Si and Ge, and bare III–V faces. r²SCAN missed 31 measured shifts between two lines of one element in one sample by 0.12 eV on average, or 25% of their mean size (HSE06 by 0.12 eV and PBEsol by 0.14 eV), and by 0.6 at most, and had the right sign in 24 of the 25 of 0.2 eV or more. It missed 6 distances between lines of unlike elements by 0.17 eV on average, or 0.06% (HSE06 by 0.16 eV and PBEsol by 0.24 eV), and by 0.3 at most. In a change of those from one species or surface to another it missed by 0.23 eV, or 25% of the changes' mean size. That met our own marks. It had no case like this one, with such a species on this sort of substrate, so these values' errors may be larger. A transition metal's own line in a compound is less sure: r²SCAN missed 6 measured shifts of Ti, Cr, Fe and Co between gases by 0.45 eV on average, or 18% (HSE06 by 0.30 eV). The scale of Zr is set in a metallic crystal, and carries over to other materials less well. On such scales r²SCAN's binding energies of gases were off from measurements by -0.1 to +0.1 eV for Sn, -1.2 to -0.3 eV for Ti, -1.1 to -0.3 eV for Cr, +0.3 to +0.4 eV for Fe and +0.2 to +0.9 eV for Co (at most 0.3%), and no other element was tested. A distance between such a line and another element's has that error too, and shifts between like compounds should be surer. On the molecules by which we chose the PAW files, r²SCAN's shifts differed on average from those of all-electron PySCF, whose whole core relaxes, by 0.05 eV for Zr (2%; 4 molecules; 0.05 eV in the final-state part alone), 0.09 eV for Cl (3%; 7 molecules; 0.03 eV in the final-state part alone), 0.18 eV for Si (7%; 6 molecules; 0.11 eV in the final-state part alone) and 0.03 eV for F (3%; 8 molecules; 0.01 eV in the final-state part alone). In tests on a few insulators and semiconductors, a line moved by 0.03 eV on average and 0.16 at most with the holes twice as far apart, at the same coverage (21 holes, in PBEsol); by 0.03 eV on average and 0.10 at most with a thicker slab (9 holes, in PBEsol); by 0.01 eV on average and 0.08 at most with a finer k-mesh (15 holes, in PBEsol); by 0.03 eV on average and 0.13 at most with a cutoff of 600 eV and exact projectors (9 holes, in r²SCAN). No shift of a surface species from a free molecule was checked against measurements, and such a one also has the error of the face's vacuum level. The lines are for this coverage, and include the field of the species in the other cells. In three PBEsol tests outside metals, a quarter of the coverage moved a line by 0.14 to 0.37 eV, or 14 to 27% of the species' change to the vacuum level. A line also depends on its structure: bonds 0.02 Å shorter moved one molecule's Hf 4f by 0.22 eV.", "substrate": {"about": "Its own lines are of a hole on one atom near the clean slab's middle, which is only 6 Å under its outermost atoms, moved by their initial-state shifts to the mean of that element's atoms there.", "binding_energy_eV": {"Si 2p3/2": {"r²SCAN": 105.54, "HSE06": 105.72, "PBEsol": 105.63}}, "standard_deviation_of_those_atoms'_levels_in_r²SCAN_eV": {"Si": 0.11}, "electronic_permittivity_in_the_slab's_middle_in_r²SCAN": 11.3, "change_of_the_vacuum_level_from_the_clean_face's_in_r²SCAN_eV": 0.2}, "lines": [{"line": "Zr 3d5/2", "atom": "Zr1", "which_is": "Zr in Cl3Zr, bonded to 3 Cl, and to 3 F of the surface", "atoms_like_it_with_itself": 1, "bond_lengths_ang": {"Cl": [2.33, 2.33, 2.35], "surface F": [1.94, 2.58, 2.63]}, "height_over_the_clean_face's_outermost_heavy_atom_ang": 1.4, "doubt": "Its energy was slow to settle, probably as electrons drifted into a level that the hole pulls down. So every functional's value may include some or all of that transfer, and a measured line may be split, or lie higher. ", "binding_energy_eV": {"r²SCAN": 188.46, "HSE06": 188.52, "PBEsol": 188.03}, "shifts": [{"from": "free ZrCl4's Zr bonded to 4 Cl", "eV": {"r²SCAN": -0.89, "HSE06": -0.83, "PBEsol": -0.92}, "initial-state_part_in_r²SCAN_eV": 0.16, "final-state_part_in_r²SCAN_eV": -1.05}], "in_r²SCAN": {"bader_charge_without_and_with_the_hole_e": [2.47, 2.44], "species'_gain_of_bader_electrons_with_the_hole": 0.26, "correction_for_the_hole's_images_already_included_eV": 3.16}}, {"line": "Cl 2p3/2", "atom": "Cl2", "which_is": "Cl, bonded to Si of the surface", "atoms_like_it_with_itself": 1, "bond_lengths_ang": {"surface Si": [2.05]}, "height_over_the_clean_face's_outermost_heavy_atom_ang": 0.4, "binding_energy_eV": {"r²SCAN": 205.09, "HSE06": 205.12, "PBEsol": 205.02}, "shifts": [{"from": "free ZrCl4's Cl bonded to Zr", "eV": {"r²SCAN": -0.9, "HSE06": -0.91, "PBEsol": -0.98}, "initial-state_part_in_r²SCAN_eV": 0.74, "final-state_part_in_r²SCAN_eV": -1.64}], "in_r²SCAN": {"bader_charge_without_and_with_the_hole_e": [-0.72, -0.01], "species'_gain_of_bader_electrons_with_the_hole": 0.24, "correction_for_the_hole's_images_already_included_eV": 2.71}}, {"line": "Cl 2p3/2", "atom": "Cl3", "which_is": "Cl in Cl3Zr, bonded to Zr", "atoms_like_it_with_itself": 3, "bond_lengths_ang": {"Zr": [2.33]}, "height_over_the_clean_face's_outermost_heavy_atom_ang": 2.6, "binding_energy_eV": {"r²SCAN": 204.66, "HSE06": 204.7, "PBEsol": 204.66}, "shifts": [{"from": "free ZrCl4's Cl bonded to Zr", "eV": {"r²SCAN": -1.34, "HSE06": -1.33, "PBEsol": -1.35}, "initial-state_part_in_r²SCAN_eV": -0.29, "final-state_part_in_r²SCAN_eV": -1.05}], "in_r²SCAN": {"bader_charge_without_and_with_the_hole_e": [-0.57, 0.12], "species'_gain_of_bader_electrons_with_the_hole": 0.14, "range_of_the_like_atoms'_initial-state_shifts_from_this_one_eV": [0.0, 0.09], "correction_for_the_hole's_images_already_included_eV": 3.29}}, {"line": "Si 2p3/2", "atom": "Si4", "which_is": "surface Si bonded to 3 Si, and to Cl of the species", "atoms_like_it_with_itself": 1, "bond_lengths_ang": {"Si": [2.35, 2.36, 2.41], "species Cl": [2.05]}, "height_over_the_clean_face's_outermost_heavy_atom_ang": -1.5, "binding_energy_eV": {"r²SCAN": 106.37, "HSE06": 106.55, "PBEsol": 106.37}, "shifts": [{"from": "the substrate's own line", "eV": {"r²SCAN": 0.83, "HSE06": 0.83, "PBEsol": 0.74}, "initial-state_part_in_r²SCAN_eV": 0.57, "final-state_part_in_r²SCAN_eV": 0.26}], "in_r²SCAN": {"bader_charge_without_and_with_the_hole_e": [0.77, -0.49], "correction_for_the_hole's_images_already_included_eV": 2.49}}, {"line": "F 1s", "atom": "F5", "which_is": "surface F bonded to Si, and to Zr of the species", "atoms_like_it_with_itself": 2, "bond_lengths_ang": {"Si": [1.63], "species Zr": [2.63]}, "height_over_the_clean_face's_outermost_heavy_atom_ang": 0.0, "binding_energy_eV": {"r²SCAN": 692.09, "HSE06": 692.06, "PBEsol": 691.95}, "in_r²SCAN": {"bader_charge_without_and_with_the_hole_e": [-0.87, -0.09], "correction_for_the_hole's_images_already_included_eV": 2.73}}, {"line": "F 1s", "atom": "F6", "which_is": "surface F bonded to Zr of the species", "atoms_like_it_with_itself": 1, "bond_lengths_ang": {"species Zr": [1.94]}, "height_over_the_clean_face's_outermost_heavy_atom_ang": -0.3, "binding_energy_eV": {"r²SCAN": 690.69, "HSE06": 690.67, "PBEsol": 690.6}, "in_r²SCAN": {"bader_charge_without_and_with_the_hole_e": [-0.72, 0.0], "correction_for_the_hole's_images_already_included_eV": 2.89}}], "agreement_of_the_functionals": {"shifts_whose_sign_they_agree_on": 4, "shifts_whose_sign_they_disagree_on": 0, "their_mean_span": "0.07 eV, or 7% of the shifts' mean size"}, "clean_face's_top_atoms'_binding_energies_in_r²SCAN_eV": ["F bonded to Si, 0.0 Å deep: 691.65", "Si bonded to F and 3 Si, 1.5 Å deep: 106.64", "Si bonded to 4 Si, 2.7 Å deep: 105.44"], "structure": {"about": "In Å, with z along the outward normal. The atoms with lines are numbered, and the rest of the species and the slab's nearest atoms follow.", "cell_ang": [[10.872, 0.0, 0.0], [0.0, 10.872, 0.0], [0.0, 0.0, 24.0]], "atoms": ["Zr1 0.00 0.00 0.00", "Cl2 -0.97 -3.83 -0.91", "Cl3 -1.85 0.66 1.26", "Si4 -0.42 -4.20 -2.86", "F5 1.97 -1.10 -1.35", "F6 -0.62 -0.68 -1.71", "Cl 1.65 1.67 -0.03", "Cl 0.77 -1.71 1.39", "Si 2.33 -1.48 -2.89", "Si -2.20 -5.10 -4.09", "Si 0.50 -2.39 -4.05", "Si 1.31 -5.88 -2.86", "F -1.06 1.92 -1.36", "Si -2.32 0.44 -4.07", "F -3.73 -0.86 -1.35", "F 1.70 -6.23 -1.35", "Si -1.43 2.27 -2.91", "Si 4.04 -3.19 -2.87", "F 4.69 1.64 -1.34", "Si 3.23 0.34 -4.05", "F 4.42 -3.57 -1.36", "Si 1.80 -3.68 -5.53", "Si -0.90 -6.42 -5.55"]}, "run_times": ["the ground state of a slab in VASP, in PBEsol and then r²SCAN, with its answer to a field (85 atoms): 463 s on 16 vCPUs (AMD EPYC).", "the ground state of a slab in VASP, in PBEsol and then r²SCAN and then HSE06 (85 atoms): 963 s on 16 vCPUs (AMD EPYC).", "a core hole of a slab in VASP, in PBEsol and then r²SCAN, 6 runs (85 atoms): 269 to 398 s each on 16 vCPUs (AMD EPYC, Intel Xeon).", "a core hole of a slab in VASP, in PBEsol and then r²SCAN and then HSE06, 6 runs (85 atoms): 484 to 726 s each on 16 vCPUs (AMD EPYC, Intel Xeon)."]}